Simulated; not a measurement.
{"formula": "LaCo2Al2B", "space_group": "P4/mmm", "property": "magnetocrystalline anisotropy and orbital moments", "method": {"name": "r²SCAN with spin–orbit coupling, in the projected form, by second variation, summed by tetrahedra, without the spins' canting", "program": "dft", "known_error": "On 20 ferromagnetic metals in our tests, given their measured structures and orders, it had the measured easy direction for 16 and the anisotropy constant within a factor of two for 10, but another order can reverse its sign. r²SCAN has no unique form for spins that can tilt. On 60 random magnets with small cells, in the DFT code but with smearing, older PAW data and coarser k-meshes, the spin–orbit part in its multicollinear form, which we trust less, differed from the projected form's by a median of 21%, and had the other sign for 6."}, "notes": ["The anisotropy is for 0 K, and includes the dipolar energy. We haven't tested the orbital moments against measurements.", "The remaining notes are on the crystal's structure and ground state.", "r²SCAN puts the magnetic metals Cr, Fe and Co too low in energy beside many of their compounds, so one that has been made can seem unstable, most of all where that element is among its competing phases.", "r²SCAN can give a metal moments that are too large, or that the real one lacks, and can choose the wrong order."], "caution": "Some of these results are doubtful; see the notes after them.", "values": {"anisotropy_constant_MJ_per_m3": 0.046, "anisotropy_energy_meV_per_magnetic_atom": 0.013, "easy_axis": "c", "direction_is_clear_of_the_k_point_error": true, "spin_magnetisation_T": 0.2, "orbital_moments_μB": {"spins along c": {"La": -0.003, "Co": 0.023, "B": -0.004}, "spins along a": {"La": 0.005, "Co": 0.031, "B": 0.001}}}, "structure": {"cell": {"a": 4, "c": 5.732}, "sites": [["La", "1a", 0, 0, 0], ["Co", "2e", 0, 0.5, 0.5], ["Al", "2h", 0.5, 0.5, 0.2591], ["B", "1b", 0, 0, 0.5]], "relaxed_in": "r²SCAN", "starting_structure": "a calculated one from the Alexandria database"}, "ground_state": {"method": "r²SCAN", "program": "dft", "energy_above_hull_meV_per_atom": 104, "magnetic_order": "ferromagnetic", "kind_of_order_is_decided_in_this_method": false}, "notes_on_the_results": {"notes": ["Spin–orbit coupling is added to the collinear state by second variation. In r²SCAN the spin moments within atomic spheres are La 0.04, Co 0.79, B −0.03 μB.", "The easy axis is c. Spins at right angles to it, along a, cost 0.0132 meV per magnetic atom more, so K = 0.046 MJ/m³, to within about 0.017 from the k-points and how they are summed.", "In meV per magnetic atom, the energy along a less that along c is made of +0.0167 from spin–orbit coupling in second variation with smearing, +0.0000 from removing the smearing and −0.0035 from the dipolar fields between the atoms (without a sample's shape). Half the change in each element's spin–orbit energy is La +0.0777, Co −0.0578, Al −0.0039, B +0.0000. That splits what two elements cause together equally between them, and would add up to the first part if second order were exact.", "Orbital moments are means over a site's atoms, projected on orthogonalised (Löwdin) atomic orbitals, in second variation, and positive where parallel to the atom's spin.", "The anisotropy field 2|K|/M would be 0.58 T and the hardness 1.21, but no field, magnetic hardness or energy product is given as a value where μ₀M is under 0.2 T.", "The elements' parts nearly cancel, so second variation may be far off a self-consistent result.", "The dipolar part is summed over the spin density of the run without spin–orbit coupling. It leaves out each atom's field on itself, taking an atom to be all the points that lie nearest to it. With touching spheres as the atoms, it would be −0.0030 meV per magnetic atom, in place of −0.0035.", "In its projected form, r²SCAN sees the spin density only along the direction that is being tested, so a tilt of the spins away from that direction has no exchange field. Symmetry lets the spins cant when they lie along some of these directions. The projected form leaves out the energy of that canting, which can exceed the whole anisotropy, and reverse its sign.", "The finest k-mesh has 4,000 points. The directions' energies are summed on it by tetrahedra, which have no smearing but converge more slowly with the k-mesh. The density, the spin and orbital moments and the elements' shares have a Gaussian smearing of 0.1 eV. The PAW data and the cutoff, of 561 eV, are the defaults of the DFT code.", "The remaining notes are on the crystal's structure and ground state.", "The magnetic order is undecided, since the lowest states are too close to rank with confidence."]}, "run_times": {"this_property": ["r²SCAN single point (6 atoms, 500 k-points, spin-polarised): 33 s on 4 vCPUs (Intel Xeon).", "NumPy and SciPy, dipolar sum over the spin density: 5 s on 4 vCPUs (Intel Xeon).", "r²SCAN single point with force-theorem magnetic anisotropy, continued from the converged state (6 atoms, 500 k-points, 4,000-point k-mesh for the non-self-consistent bands, spin-polarised): 3.0 min on 4 vCPUs (Intel Xeon).", "Together these used 15 vCPU-minutes."]}}